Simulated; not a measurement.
{"formula": "Zr3SiO8", "space_group": "I-42m", "property": "point defect", "of": {"defect": "Nb on Zr's site", "site": ["Zr", "4d", 0, 0.5, 0.25]}, "method": {"name": "r²SCAN supercell at one k-point, searched from several starting structures in PBEsol, relaxed in VASP, given its energies by single points in our DFT code, corrected for its size, and set against HSE06's band edges", "program": "VASP 6.6.1 for the supercells' structures, with our DFT code for their energies, our DFT code for the band edges and the permittivity, and pydefect 0.10.1 for the correction", "known_error": "Twenty donors' levels were 0.15 eV from measured ones on average, but the seven deeper than 0.1 eV were 0.4 off and the worst 1.4; formation energies were 0.5 eV off for Schottky and Frenkel pairs, nearly all in halides, and a like calculation of neutral oxygen vacancies was 0.8 eV off. All those tests but the oxygen vacancies' had VASP's energies for the supercells, and not our DFT code's. The cells weren't relaxed again in our DFT code, which would usually change the energies only slightly. A capture's relaxation and emission peak are more sensitive to that."}, "notes": ["Charges from +1 to −1 were calculated, in a supercell of 96 atoms whose images lie 9.9 Å apart. There, at one mean-value k-point, away from Γ, VASP relaxed nine defect structures with PBEsol, and then, with r²SCAN, the best at each charge that the defect held. A relaxation stops, often at its first step in the second functional, once it is predicted to gain under 4 meV more in the first or 8 meV in the second, and that gain is counted. One that runs out of steps may have up to 50 meV left. The size correction (after Kumagai and Oba) uses a static permittivity of 16 to 24 by axis. Of two sites it is on the one that is lowest at a charge of +1, by 0.55 eV in PBEsol. Its other charges were started only there, and on another site its levels may differ.", "Where Nb has a partly filled d or f shell, its levels are less sure, since r²SCAN misplaces such a shell.", "Each charge's spin was chosen in PBEsol, at a k-point that splits degenerate levels, so a higher one may be the true one. Only the nearest neighbours are listed, so longer bonds may be left out. HSE06 often makes so wide a gap too narrow, by a few tenths of an eV or, in the widest, by over 2 eV, so levels may lie further from one edge or both than is given, and one just inside the true gap may be missed. The edges' error also passes into the formation energies of charged states, and of those with a shallow or localised carrier.", "The remaining notes are on the crystal's structure and ground state.", "The gap in r²SCAN is typically 20 to 30% too narrow, by our tests."], "caution": "Some of these results are doubtful; see the notes after them.", "values": {"host_band_gap_eV": 5.66, "stable_charges": [1, 0, -1], "transition_levels": [{"charges": "+1/0", "above_valence_band_eV": 4.06, "below_conduction_band_eV": 1.59}, {"charges": "0/-1", "above_valence_band_eV": 4.57, "below_conduction_band_eV": 1.08}], "formation_energy_with_fermi_level_at_valence_band_top_eV": {"+1": -3.59, "0": 0.47, "-1": 5.04}, "formation_energy_with_fermi_level_in_mid_gap_eV": -0.76, "growth_for_these_energies": {"favours_the_defect": "most", "chemical_potentials_from_elements_at_0_K_eV": {"Nb": -0.77, "Zr": -3.61}, "in_equilibrium_with": ["the phases into which the crystal would decompose, in its place", "solid ZrSiO₄ from the Materials Project", "solid NbO₂ from the Materials Project"]}, "unpaired_electrons": {"+1": 0, "0": 1, "-1": 2}, "capture_of_a_carrier": {"charge_before": 0, "captures": "hole", "zero_phonon_line_eV": 4.06, "relaxation_energy_eV": 0.88, "mean_phonon_energy_meV": 84, "huang_rhys_factor": null, "classical_barrier_to_nonradiative_capture_eV": null, "emission_peak_if_radiative_eV": 3.18, "emission_width_at_300_K_eV": 0.67}}, "structure": {"cell": {"a": 4.966, "c": 10.455}, "sites": [["Zr", "2a", 0, 0, 0], ["Zr", "4d", 0, 0.5, 0.25], ["Si", "2b", 0, 0, 0.5], ["O", "8i", 0.1893, 0.1893, 0.1613], ["O", "8i", 0.201, 0.201, 0.4161]], "relaxed_in": "r²SCAN", "starting_structure": "a calculated one from the Open Quantum Materials Database"}, "ground_state": {"method": "r²SCAN", "program": "our DFT code", "energy_above_hull_meV_per_atom": 47, "magnetic_order": "none"}, "notes_on_the_results": {"notes": ["Aligned by the mean electrostatic potential, HSE06's valence-band top lies 0.76 eV below r²SCAN's, and its conduction-band bottom 0.37 eV above r²SCAN's, whose gap is 4.53 eV with the supercell's settings. Unless it is said below, a deep level stays put while those edges move, so its depth changes by that edge's shift.", "The formation energies and levels are from single points in our DFT code with r²SCAN, at the same k-point, on the structures that VASP relaxed: the perfect cell's and the defect's at charges of +1, 0 and −1. The elements' energies are our DFT code's too, as the chemical potentials are. The structures, the spins, the orbitals that decide which states count and the relaxation that follows a capture are VASP's. So are r²SCAN's own gap and band edges above, and the energy by which the perfect crystal traps a carrier, which therefore compares only roughly with the energies here.", "At a charge of +1, it has 4 O at 1.93 Å, where Zr had 4 O at 2.03 Å. At a charge of 0, with one unpaired electron and 89% of the atoms' spin on one Nb, it has 4 O at 2.00 Å, where Zr had 4 O at 2.03 Å. At a charge of −1, with two unpaired electrons and 87% of the atoms' spin on one Nb, it has 8 O at 2.09 to 2.54 Å, where Zr had 8 O at 2.03 to 2.49 Å.", "These energies put the crystal 47 meV per atom above its competing phases of other formulas, so it is taken as level with them, which narrows the chemical potentials' range or fixes them.", "At a charge of 0 the defect can capture a hole from the valence-band top, which frees 4.06 eV. The atoms then move, by 1.2 amu^½ Å in mass-weighted distance, and give 0.88 eV to phonons, so the emission peaks at 3.18 eV. Of that relaxation, 0.33 eV is the correction for the cell's size, mostly for the ions' polarisation beyond it. The motion and its forces are only those within the cell. By the forces that set off that motion, the phonons' mean energy is 84 meV. That makes the band 0.64 eV wide at half its height in the cold, and 0.67 eV at 300 K. The classical barrier to capture and the Huang–Rhys factor are too sensitive to the small forces that were left on the initial structure to be given. Any error in HSE06's gap passes into these energies. Stiff modes rule the phonons' mean energy, so a Huang–Rhys factor made from it would be a lower bound. The hole is taken from its band's edge, though by this method it first traps itself in this crystal, by 0.48 eV, which would lower the zero-phonon line by as much. In our tests in GaN, this method's emission peaks were 0.15 to 0.9 eV too low.", "O₂ is taken as no richer than at 1000 K and 1 bar, and all else is at 0 K. With the Fermi level less than 3.59 eV above the valence-band top, or less than 0.61 eV below the conduction-band bottom, its energy is below zero, so it would form until it had pushed the Fermi level back."]}, "run_times": {"this_property": ["Our DFT code, r²SCAN single point, 5 runs: from 5 s (12 atoms, 75 k-points) to 97 s (96 atoms, 1 k-point, spin-polarised) on 4 vCPUs (Intel Xeon), summing to 4.0 min.", "Our DFT code, HSE06 single point with band energies (12 atoms, 75 k-points, bands at 4 k-points): 84 s on 16 vCPUs (AMD EPYC).", "Our DFT code, r²SCAN single point with band energies (12 atoms, 147 k-points, bands at 4 k-points): 6 s on 4 vCPUs (Intel Xeon 6975P-C).", "Our DFT code, r²SCAN DFPT Γ-point phonons, permittivity and Born charges with their ground state (12 atoms, 75 k-points, further k-points of its own for the field's response): 13 s on 16 vCPUs (AMD EPYC).", "pydefect, finite-size charge corrections, 11 runs: 2 to 3 s each on 4 vCPUs, summing to 24 s.", "Its runs, timed or not, include those on the perfect crystal, and any on an element, but not those behind its hull of competing phases."]}}